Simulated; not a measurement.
{"material": "amorphous SiO₂/largely crystalline HfO₂ with an oxide layer of 50% Mo and 50% Zr", "family": "dipole layers between amorphous silica and largely crystalline hafnia", "design": {"dopant": "Zr", "codopant": "Mo", "share": 50}, "added_cations_1e14_per_cm2": {"Mo": 3.63, "Zr": 3.63}, "method": "Learned potentials made this structure. NEP89 quenched the two films, and PET-MAD relaxed them, and then, with every mass set to 25 u, melted the middle of the stack at 5000 K, held it at 3200 K for 4.5 ps, cooled it to 1400 K in 9 ps and then to 100 K, and relaxed it. r²SCAN at 500 eV (PAW, Γ point, dipole correction) then relaxed it for up to 12 steps, towards 0.12 eV/Å. Atoms tagged 0 stayed where the potentials put them, and those tagged 2 moved as one body. The undoped stacks' and crystalline oxides' values were calculated beforehand in the DFT code, with the same PAW files. A threshold shift is the vacuum step of a blank, which is the same stack with a layer of HfO₂, less this stack's.", "check_against_measurements": "This method missed its check: for six elements, differences between mean shifts were 0.32 V off, where 0.25 was allowed and predicting no change gives 0.44. That supports a large change's direction, and not its size. The other quantities are unchecked. No measured shift was compared for Mo. No measured shift was compared for Zr.", "limits": "There is no silicon channel, gate metal or fixed charge, and the layer was put at the interface by hand. The potentials have no explicit long-range electrostatics. PET-MAD's energies favour large dipoles more than r²SCAN's do, so it probably exaggerates differences between layers. The slab's free faces can set its gap. The melt's height is fixed by an assumed volume for each oxide, which the added thickness mostly repeats.", "note": "This is one small glass. Its step scatters from glass to glass by 0.6 to 1.2 V, depending on the layer, so only the mean of many is a prediction. A state's shares are as the DFT code divides it among the atoms, and another division would give other shares.", "zero_of_the_shifts": "The blank only adds HfO₂ to HfO₂, which should shift nothing, yet its vacuum step lies 0.26 ± 0.05 V from that of the stack with no layer, for an unknown cause. So the zero of these shifts is unsure by about that much, and those from the blank were mostly more negative than the measured ones. This layer's mean shift is negative from the blank and positive from the stack with no layer, so the calculation doesn't show which way it moves a threshold.", "threshold_shift_of_all_cells_V": {"mean": -0.153, "standard_error": 0.071, "cells": 123, "mean_from_the_stack_with_no_layer": 0.115}, "r2SCAN": {"vacuum_step_hafnia_less_silica_eV": -1.503, "slab_gap_eV": 2.51, "highest_filled_state_shares": {"O": 0.95, "Si": 0.0, "Hf": 0.05, "Zr": 0.0, "Mo": 0.0}, "lowest_empty_state_shares": {"O": 0.35, "Si": 0.02, "Hf": 0.01, "Zr": 0.01, "Mo": 0.61}, "threshold_shift_V": 0.333, "largest_force_left_eV_per_angstrom": 0.079, "dopants": {"Mo": {"effective_coordination_number": 4.37, "oxygen_bond_angstrom": 1.812, "share_of_its_oxygens_on_Si": 0.37, "share_of_its_oxygens_on_Hf": 0.37}, "Zr": {"effective_coordination_number": 4.49, "oxygen_bond_angstrom": 2.031, "share_of_its_oxygens_on_Si": 0.41, "share_of_its_oxygens_on_Hf": 0.18}}, "Si_O_Si_bridges": 41, "oxygens_on_one_Si": 14, "O_O_bonds": 0}, "structure_from_the_learned_potentials": {"cell_angstrom": [10.5, 10.5, 30.0], "elements": "O O O O O Si Si O O O O O O O Si O O Si O O O Si Si Si Si O O Si O O O Si O Si O O O O O O O Si O O O Si O Si O O Si Si O O Si O Si O O Si Si O O O Si O Si O O Si O Si Hf Hf Hf Hf Hf O O O O Hf O O Hf O Hf Hf Hf O O O O Hf O Hf O O O O O O O O O O O O O O O Hf Hf O Hf O Hf O O O Hf O Hf O O O O Hf O Hf O Hf Hf Hf O O O O O O O O O Hf Zr Mo O O O O O Mo O Zr O O O O O Zr O O Zr O O O O Mo O O Mo O", "tags": "1110111100111110000111101000101100000110110110000100000100101100011000012121212121222121221112221112222122112112122122121111221111112122122122111111111111111111111111111111", "positions_angstrom": [[4.781, 6.018, 10.926], [2.559, 7.542, 10.304], [2.388, 4.927, 10.036], [6.349, 4.383, 5.754], [6.736, 8.992, 9.195], [3.129, 6.141, 10.9], [9.598, 2.051, 12.739], [6.603, 2.871, 9.863], [3.03, 7.819, 6.106], [0.044, 4.913, 8.484], [0.005, 0.291, 9.903], [6.213, 3.106, 15.009], [6.934, 10.193, 11.387], [7.25, 4.936, 11.259], [0.289, 2.803, 15.216], [4.617, 9.996, 6.274], [5.6, 1.878, 5.76], [1.66, 4.864, 8.541], [2.139, 3.711, 7.508], [2.859, 6.306, 12.482], [7.062, 7.547, 11.354], [7.022, 4.044, 16.052], [2.474, 8.893, 9.453], [7.954, 4.515, 6.018], [6.386, 6.19, 10.71], [3.749, 8.804, 8.455], [10.024, 2.492, 7.44], [2.183, 3.877, 5.887], [5.914, 5.112, 16.689], [4.959, 3.397, 7.833], [0.613, 9.61, 12.427], [7.767, 3.476, 10.772], [3.728, 3.622, 5.457], [8.817, 10.15, 6.154], [9.662, 0.844, 5.422], [1.021, 2.878, 5.292], [1.15, 9.013, 8.453], [4.994, 1.606, 13.131], [6.536, 6.316, 9.116], [2.187, 6.271, 7.945], [8.249, 2.626, 12.047], [5.46, 1.722, 14.654], [5.723, 0.973, 8.233], [9.133, 8.75, 10.012], [2.372, 10.169, 10.537], [6.803, 7.678, 8.305], [1.872, 5.429, 5.479], [10.202, 9.527, 8.937], [5.679, 7.827, 7.136], [0.496, 1.654, 11.92], [5.149, 3.364, 6.206], [10.038, 2.383, 5.812], [9.385, 9.998, 7.655], [8.171, 4.303, 7.633], [5.798, 0.552, 6.651], [4.402, 1.681, 10.23], [9.48, 3.697, 8.382], [8.848, 3.365, 5.272], [9.096, 0.743, 13.516], [4.233, 8.568, 6.941], [7.584, 8.929, 10.594], [9.122, 3.381, 9.892], [7.244, 10.468, 6.271], [8.555, 5.945, 5.501], [9.135, 7.288, 6.221], [3.097, 6.678, 17.304], [5.328, 2.304, 9.051], [8.223, 7.359, 7.58], [0.26, 7.228, 6.398], [1.817, 6.752, 6.434], [8.934, 8.699, 5.419], [0.896, 0.184, 11.255], [1.003, 1.347, 24.292], [5.391, 4.824, 20.655], [3.597, 3.097, 23.207], [0.033, 8.374, 20.528], [8.846, 6.597, 23.184], [6.392, 2.998, 20.839], [2.481, 4.846, 22.911], [6.401, 6.621, 20.971], [7.726, 4.848, 22.899], [2.789, 3.205, 19.116], [4.968, 3.101, 24.68], [7.41, 10.091, 24.717], [6.262, 1.345, 24.303], [9.461, 4.87, 18.816], [3.598, 6.599, 23.204], [7.778, 2.939, 19.273], [8.844, 10.097, 23.183], [2.154, 3.094, 24.728], [8.145, 6.527, 17.375], [1.156, 6.626, 20.838], [6.933, 4.847, 19.302], [6.263, 4.847, 24.3], [10.212, 3.096, 24.659], [1.007, 4.844, 24.294], [3.8, 1.312, 19.147], [10.07, 3.179, 13.828], [0.241, 6.394, 16.649], [5.007, 1.353, 22.722], [5.008, 8.347, 22.72], [7.411, 6.597, 24.715], [2.153, 6.597, 24.721], [3.87, 10.092, 21.073], [7.727, 8.346, 22.896], [10.255, 1.35, 22.702], [1.872, 1.869, 17.649], [9.155, 3.165, 20.961], [10.255, 8.351, 22.704], [6.6, 1.281, 19.002], [2.352, 7.997, 14.878], [6.264, 8.344, 24.299], [7.829, 6.678, 19.451], [7.411, 3.098, 24.717], [1.006, 8.348, 24.291], [3.89, 6.575, 21.101], [3.596, 10.1, 23.203], [4.967, 10.1, 24.675], [7.444, 9.617, 17.088], [2.152, 10.098, 24.724], [2.792, 10.015, 19.218], [9.173, 6.515, 20.995], [5.24, 1.312, 20.6], [6.426, 10.104, 20.835], [10.214, 6.598, 24.658], [4.967, 6.598, 24.68], [1.168, 2.863, 20.366], [5.311, 8.356, 20.668], [6.653, 8.296, 19.13], [2.71, 6.592, 19.468], [4.148, 4.959, 19.038], [0.124, 4.816, 20.532], [8.844, 3.098, 23.184], [10.351, 1.34, 20.61], [2.479, 1.349, 22.909], [10.255, 4.845, 22.706], [6.48, 0.473, 14.886], [2.482, 8.351, 22.91], [5.005, 4.852, 22.721], [2.038, 0.08, 14.688], [10.211, 10.103, 24.657], [7.726, 1.346, 22.906], [9.123, 10.08, 21.052], [7.796, 10.045, 19.274], [3.77, 7.617, 13.679], [9.406, 5.331, 16.944], [3.351, 3.812, 16.959], [1.434, 8.2, 18.857], [1.942, 2.8, 15.066], [1.127, 10.249, 20.35], [10.396, 3.795, 16.408], [6.956, 9.296, 15.432], [3.966, 5.689, 14.921], [5.022, 0.312, 11.639], [4.296, 9.182, 12.541], [9.17, 8.388, 19.134], [5.579, 8.199, 15.106], [8.254, 4.924, 15.433], [4.218, 1.482, 15.723], [1.513, 8.228, 16.675], [2.55, 9.989, 17.154], [7.727, 3.285, 17.269], [10.441, 10.047, 14.317], [0.147, 1.24, 15.647], [8.333, 8.859, 14.484], [10.429, 9.019, 16.023], [3.849, 3.172, 20.963], [2.399, 1.232, 15.998], [1.604, 4.906, 19.082], [3.935, 8.358, 19.193], [4.099, 5.325, 16.608], [9.134, 1.274, 19.059]]}, "structure_after_r2SCAN": {"cell_angstrom": [10.5, 10.5, 30.0], "elements": "O O O O O Si Si O O O O O O O Si O O Si O O O Si Si Si Si O O Si O O O Si O Si O O O O O O O Si O O O Si O Si O O Si Si O O Si O Si O O Si Si O O O Si O Si O O Si O Si Hf Hf Hf Hf Hf O O O O Hf O O Hf O Hf Hf Hf O O O O Hf O Hf O O O O O O O O O O O O O O O Hf Hf O Hf O Hf O O O Hf O Hf O O O O Hf O Hf O Hf Hf Hf O O O O O O O O O Hf Zr Mo O O O O O Mo O Zr O O O O O Zr O O Zr O O O O Mo O O Mo O", "tags": "1110111100111110000111101000101100000110110110000100000100101100011000012121212121222121221112221112222122112112122122121111221111112122122122111111111111111111111111111111", "positions_angstrom": [[4.799, 6.124, 11.043], [2.556, 7.547, 10.304], [2.419, 4.928, 10.023], [6.349, 4.383, 5.754], [6.76, 8.979, 9.217], [3.113, 6.148, 10.909], [9.735, 2.1, 12.728], [6.615, 2.809, 9.914], [3.03, 7.819, 6.106], [0.044, 4.913, 8.484], [-0.0, 0.307, 9.878], [6.544, 2.965, 14.908], [7.064, 10.194, 11.385], [7.233, 4.916, 11.248], [0.648, 2.775, 15.092], [4.617, 9.996, 6.274], [5.6, 1.878, 5.76], [1.66, 4.864, 8.541], [2.139, 3.711, 7.508], [2.81, 6.266, 12.481], [7.133, 7.53, 11.356], [7.377, 3.919, 15.921], [2.475, 8.893, 9.442], [7.954, 4.515, 6.018], [6.403, 6.2, 10.723], [3.749, 8.804, 8.455], [10.024, 2.492, 7.44], [2.183, 3.877, 5.887], [6.266, 4.98, 16.547], [4.959, 3.397, 7.833], [0.686, 9.632, 12.351], [7.788, 3.457, 10.796], [3.728, 3.622, 5.457], [8.817, 10.15, 6.154], [9.662, 0.844, 5.422], [1.021, 2.878, 5.292], [1.15, 9.013, 8.453], [5.205, 1.571, 13.038], [6.494, 6.326, 9.126], [2.187, 6.271, 7.945], [8.357, 2.687, 12.09], [5.722, 1.622, 14.549], [5.723, 0.973, 8.233], [9.181, 8.716, 10.003], [2.4, 10.193, 10.477], [6.803, 7.678, 8.305], [1.872, 5.429, 5.479], [10.202, 9.527, 8.937], [5.679, 7.827, 7.136], [0.588, 1.687, 11.845], [5.149, 3.364, 6.206], [10.038, 2.383, 5.812], [9.385, 9.998, 7.655], [8.171, 4.303, 7.633], [5.798, 0.552, 6.651], [4.39, 1.673, 10.21], [9.48, 3.697, 8.382], [8.848, 3.365, 5.272], [9.261, 0.811, 13.551], [4.233, 8.568, 6.941], [7.648, 8.909, 10.594], [9.119, 3.364, 9.884], [7.244, 10.468, 6.271], [8.555, 5.945, 5.501], [9.135, 7.288, 6.221], [3.457, 6.53, 17.133], [5.331, 2.304, 9.053], [8.223, 7.359, 7.58], [0.26, 7.228, 6.398], [1.817, 6.752, 6.434], [8.934, 8.699, 5.419], [0.949, 0.218, 11.189], [1.437, 1.206, 24.123], [5.793, 4.687, 20.478], [4.032, 2.956, 23.038], [0.441, 8.237, 20.362], [9.28, 6.456, 23.015], [6.801, 2.852, 20.678], [2.916, 4.704, 22.742], [6.818, 6.485, 20.804], [8.161, 4.707, 22.73], [3.172, 3.062, 18.939], [5.403, 2.96, 24.511], [7.845, 9.95, 24.548], [6.697, 1.204, 24.134], [9.862, 4.831, 18.653], [4.033, 6.458, 23.035], [8.171, 2.789, 19.117], [9.278, 9.956, 23.014], [2.589, 2.953, 24.559], [8.475, 6.434, 17.216], [1.58, 6.496, 20.676], [7.336, 4.703, 19.15], [6.697, 4.706, 24.131], [10.647, 2.955, 24.49], [1.442, 4.703, 24.125], [4.19, 1.172, 18.966], [10.336, 3.199, 13.771], [0.569, 6.348, 16.446], [5.442, 1.212, 22.553], [5.442, 8.206, 22.551], [7.846, 6.456, 24.546], [2.588, 6.456, 24.552], [4.287, 9.954, 20.9], [8.162, 8.205, 22.727], [10.689, 1.209, 22.533], [2.167, 1.745, 17.533], [9.568, 3.032, 20.784], [10.69, 8.21, 22.535], [6.989, 1.14, 18.826], [2.805, 7.902, 14.808], [6.699, 8.203, 24.13], [8.237, 6.536, 19.295], [7.845, 2.957, 24.548], [1.441, 8.207, 24.122], [4.312, 6.432, 20.925], [4.03, 9.959, 23.034], [5.401, 9.959, 24.506], [7.757, 9.475, 16.91], [2.587, 9.956, 24.555], [3.194, 9.873, 19.057], [9.598, 6.386, 20.836], [5.636, 1.18, 20.422], [6.838, 9.975, 20.675], [10.648, 6.457, 24.489], [5.401, 6.457, 24.511], [1.575, 2.729, 20.208], [5.719, 8.218, 20.496], [7.062, 8.164, 18.975], [3.12, 6.451, 19.297], [4.541, 4.821, 18.858], [0.532, 4.695, 20.366], [9.278, 2.956, 23.015], [10.764, 1.209, 20.438], [2.914, 1.208, 22.74], [10.69, 4.704, 22.537], [6.677, 0.319, 14.752], [2.916, 8.209, 22.742], [5.44, 4.71, 22.552], [2.262, -0.051, 14.586], [10.645, 9.962, 24.488], [8.161, 1.205, 22.736], [9.538, 9.944, 20.882], [8.193, 9.907, 19.119], [4.072, 7.453, 13.506], [9.759, 5.262, 16.78], [3.694, 3.67, 16.794], [1.835, 8.067, 18.698], [2.276, 2.697, 14.88], [1.532, 10.118, 20.182], [10.801, 3.751, 16.309], [7.256, 9.17, 15.26], [4.326, 5.535, 14.735], [5.127, 0.279, 11.558], [4.458, 9.106, 12.396], [9.577, 8.25, 18.971], [5.943, 8.022, 14.921], [8.595, 4.804, 15.29], [4.48, 1.39, 15.599], [1.844, 8.127, 16.529], [2.901, 9.885, 17.012], [8.108, 3.162, 17.121], [10.613, 10.035, 14.251], [0.458, 1.222, 15.555], [8.66, 8.818, 14.298], [10.759, 8.963, 15.925], [4.265, 3.029, 20.787], [2.665, 1.108, 15.873], [2.001, 4.769, 18.926], [4.34, 8.222, 19.016], [4.448, 5.181, 16.432], [9.53, 1.135, 18.897]]}, "run_times": ["melt and quench of 2 cells with the learned potential PET-MAD, 64 runs (172 atoms): 2,144 to 6,633 s each on 4 vCPUs (AMD EPYC, Intel Xeon).", "r²SCAN relaxation, 127 runs (172 atoms): 118 to 975 s each on 16 vCPUs (AMD EPYC, Intel Xeon).", "HSE06 single point, 4 runs (172 atoms): 532 to 841 s each on 16 vCPUs (AMD EPYC)."]}